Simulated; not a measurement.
{"formula": "C15H18ClF2NO", "space_group": "C2", "property": "relaxed structure and formation energy", "method": {"name": "r²SCAN+rVV10", "program": "dft", "known_error": "On molecular and organic crystals with hydrogen in our tests, none with a Hubbard U, it put 14 formation energies 0.1 eV per atom below their measured enthalpies, and made volumes 5% too small, on average. Its competing phases and elements may have used any of our builds. Put on one zero, their energies agreed within 0.13 meV per atom in nine of ten, but about one magnetic run in fifty ended in another state."}, "notes": ["The hull is built from a list of measured and predicted phases of these elements, in the same method. Most of those were relaxed by a learned potential and then loosely by DFT, which in a few left the potential's cell as it was.", "The formation energy leaves out zero-point energy, which matters with so much hydrogen, and in our tests those of compounds rich in N–H bonds lay 0.06 to 0.19 eV per atom below their measured enthalpies.", "The cohesive energy is relative to free atoms, and not to free molecules.", "An organic compound can lie far above the hull and still keep, since its bonds change only over high barriers.", "The groups are judged by their atoms' distances, and leave out bonds to metals.", "A label such as C1 counts that element's sites, in the structure's order.", "The formation energy is relative to graphite, H₂ molecules, O₂ molecules, N₂ molecules, Cl₂ molecules and F₂ molecules.", "Our list of phases has no other structure of this formula, so none was compared.", "In a crystal of molecules, the gap in r²SCAN+rVV10 was typically 35 to 45% narrower than by G₀W₀ in our tests."], "values": {"formation_energy_eV_per_atom": -0.24, "energy_above_hull_meV_per_atom": 225, "cohesive_energy_eV_per_atom": 4.67, "band_gap_eV": 4.09, "gap_is_direct": false, "least_direct_gap_eV": 4.12, "density_g_per_cm3": 1.53, "volume_Å3_per_atom": 8.63, "magnetic_order": "none", "covalent_groups_of_non_metals_per_formula_unit": {"C15H18F2NO": 1}, "dimensions_of_bonding": 0, "is_polar": true, "nearest_neighbours_Å": {"H–N": 1.07, "C–H": 1.08, "C–F": 1.34, "C–C": 1.39, "C–O": 1.42, "C–N": 1.49, "H–Cl": 1.97}, "neighbours": {"C1 and C10": "2 H at 1.09 Å (106 to 108° apart) and 2 C at 1.50 to 1.53 Å (C–C–C 109 to 111°)", "C2 and C5": "2 H at 1.09 to 1.10 Å (109° apart), 1 O at 1.42 Å and 1 C at 1.51 to 1.52 Å (O–C–C 110 to 112°)", "C3, C6, C8 and C12": "1 H at 1.08 to 1.09 Å and 2 C at 1.39 to 1.40 Å (C–C–C 120 to 121°)", "C4": "1 H at 1.09 Å and 3 C (1 at 1.48, 1 at 1.51 and 1 at 1.54 Å)", "C7 and C11": "2 H at 1.09 Å (109 to 110° apart), 1 N at 1.50 Å and 1 C at 1.51 to 1.52 Å (N–C–C 109°)", "C9": "2 F at 1.34 and 1.35 Å and 2 C at 1.48 and 1.49 Å", "C13 and C15": "3 C at 1.39 to 1.50 Å", "C14": "1 N at 1.49 Å and 3 C (2 at 1.49 and 1 at 1.54 Å)", "H1, H2, H3, H4, H5, H6, H7, H8, H9, H10, H11, H12, H13, H14, H15, H16 and H17": "1 C at 1.08 to 1.10 Å", "H18": "1 N at 1.07 Å, facing 1 Cl at 1.97 Å (N–H···Cl 171°)", "O": "2 C at 1.42 Å (110° apart)", "N": "1 H at 1.07 Å and 3 C (1 at 1.49 and 2 at 1.50 Å)", "Cl": "1 H at 1.97 Å", "F1 and F2": "1 C at 1.34 to 1.35 Å"}, "lowest_mixture_of_other_formulas": [{"formula": "CH4", "space_group": "I-43m", "share_of_atoms": 0.329, "formation_energy_eV_per_atom": -0.258, "structure_is_from": "the Materials Project"}, {"formula": "C", "share_of_atoms": 0.329}, {"formula": "(H3O)(HF)F", "space_group": "P2_1/c", "share_of_atoms": 0.184, "formation_energy_eV_per_atom": -1.46, "structure_is_from": "the Materials Project"}, {"formula": "NH4Cl", "space_group": "P-43m", "share_of_atoms": 0.158, "formation_energy_eV_per_atom": -0.706, "structure_is_from": "the Materials Project"}], "energy_above_that_mixture_meV_per_atom": 225}, "structure": {"cell": {"a": 14.669, "b": 11.413, "c": 8.807, "beta": 117.15}, "sites": [["C", "4c", 0.0647, 0, 0.3286], ["C", "4c", 0.071, 0.3934, 0.8328], ["C", "4c", 0.0872, 0.6639, 0.301], ["C", "4c", 0.1123, 0.9893, 0.2089], ["C", "4c", 0.1183, 0.2485, 0.6965], ["C", "4c", 0.123, 0.6198, 0.1907], ["C", "4c", 0.1239, 0.488, 0.7804], ["C", "4c", 0.1374, 0.6347, 0.4733], ["C", "4c", 0.148, 0.0912, 0.1471], ["C", "4c", 0.1399, 0.9527, 0.5042], ["C", "4c", 0.1757, 0.3344, 0.6409], ["C", "4c", 0.2099, 0.5496, 0.2531], ["C", "4c", 0.2223, 0.5602, 0.535], ["C", "4c", 0.2275, 0.0188, 0.2847], ["C", "4c", 0.2387, 0.0202, 0.5747], ["H", "4c", -0.0071, 0.9511, 0.275], ["H", "4c", 0.0042, 0.4312, 0.8384], ["H", "4c", 0.0207, 0.7213, 0.2531], ["H", "4c", 0.0469, 0.092, 0.3382], ["H", "4c", 0.0709, 0.5223, 0.6556], ["H", "4c", 0.0864, 0.6449, 0.0574], ["H", "4c", 0.087, 0.1795, 0.6008], ["H", "4c", 0.0894, 0.9153, 0.1213], ["H", "4c", 0.1124, 0.6723, 0.5613], ["H", "4c", 0.1231, 0.3571, 0.958], ["H", "4c", 0.1082, 0.9563, 0.5947], ["H", "4c", 0.1257, 0.3698, 0.5151], ["H", "4c", 0.1525, 0.5606, 0.8709], ["H", "4c", 0.1704, 0.2099, 0.8192], ["H", "4c", 0.1545, 0.8598, 0.493], ["H", "4c", 0.2407, 0.5177, 0.1696], ["H", "4c", 0.2427, 0.2933, 0.6406], ["H", "4c", 0.2374, 0.8979, 0.1134], ["O", "4c", 0.0346, 0.303, 0.708], ["N", "4c", 0.2127, 0.4351, 0.7644], ["Cl", "4c", 0.1617, 0.8078, 0.9015], ["F", "4c", 0.1312, 0.2008, 0.1834], ["F", "4c", 0.1403, 0.0874, 0.9888]], "relaxed_in": "r²SCAN+rVV10", "before_relaxation": {"source": "a measured one from the Crystallography Open Database", "space_group": "C2", "cell": {"a": 14.779, "b": 11.813, "c": 8.982, "beta": 116.6}, "sites": [["C", "4c", 0.0714, 0, 0.3399], ["C", "4c", 0.074, 0.3973, 0.8412], ["C", "4c", 0.0882, 0.6668, 0.3228], ["C", "4c", 0.1144, 0.9894, 0.2155], ["C", "4c", 0.1178, 0.257, 0.7047], ["C", "4c", 0.1214, 0.6264, 0.212], ["C", "4c", 0.1274, 0.4877, 0.7909], ["C", "4c", 0.1382, 0.6353, 0.4903], ["C", "4c", 0.1482, 0.0871, 0.1509], ["C", "4c", 0.1485, 0.9552, 0.5081], ["C", "4c", 0.1755, 0.3387, 0.6496], ["C", "4c", 0.204, 0.5563, 0.2634], ["C", "4c", 0.2194, 0.5601, 0.5425], ["C", "4c", 0.2282, 0.0172, 0.2823], ["C", "4c", 0.2448, 0.0235, 0.5701], ["H", "4c", 0.011, 0.9556, 0.303], ["H", "4c", 0.0169, 0.4356, 0.853], ["H", "4c", 0.035, 0.7146, 0.288], ["H", "4c", 0.055, 0.0776, 0.353], ["H", "4c", 0.079, 0.5186, 0.676], ["H", "4c", 0.086, 0.6416, 0.092], ["H", "4c", 0.094, 0.1996, 0.626], ["H", "4c", 0.097, 0.9266, 0.142], ["H", "4c", 0.114, 0.6586, 0.564], ["H", "4c", 0.122, 0.3606, 0.956], ["H", "4c", 0.126, 0.9566, 0.597], ["H", "4c", 0.13, 0.3726, 0.542], ["H", "4c", 0.152, 0.5486, 0.862], ["H", "4c", 0.16, 0.2256, 0.806], ["H", "4c", 0.162, 0.8796, 0.502], ["H", "4c", 0.227, 0.5346, 0.187], ["H", "4c", 0.2378, 0.3016, 0.648], ["H", "4c", 0.2412, 0.9046, 0.127], ["O", "4c", 0.036, 0.3107, 0.7171], ["N", "4c", 0.214, 0.436, 0.7696], ["Cl", "4c", 0.1549, 0.81, 0.9106], ["F", "4c", 0.1343, 0.1934, 0.1889], ["F", "4c", 0.137, 0.0836, 0.9946]]}}, "measured": ["Measured at an unlisted temperature: a = 14.779 Å, b = 11.813 Å, c = 8.982 Å and β = 116.60° (Nowak et al., Organic letters, 2004; COD 1506922). The relaxed volume is 6.4% smaller. In the measured cell, the relaxed fractional coordinates put every atom but H within 0.22 Å of its measured place, and every H within 0.36 Å. A measured place of H is often rough, above all where it was found with X-rays, which hardly see H and put it too near the atom that it is bonded to."], "notes_on_the_results": {"notes": ["DFT reaches this structure both by itself and after a learned potential has taken the relaxation's first steps. No distortion of lower symmetry was looked for, except any that an order of spins or orbitals brings, so the crystal may be unstable against one.", "Its volume ends 6% smaller than in the measured structure from which it began. The calculation leaves out thermal and zero-point expansion.", "The strongest bonds, judged by their lengths, form separate C₁₅H₁₈ONF₂ groups and single Cl atoms, and the shortest contact between those is H–Cl at 1.97 Å. Between atoms other than H it is N–Cl at 3.04 Å.", "No moments survive from a start with parallel spins.", "The band gap is indirect, from the zone-boundary point k = (1, 0, 0) to Γ. The least direct gap lies at Γ. Here k is in the reciprocal axes of the conventional cell."]}, "run_times": {"relaxation_and_ground_state": ["The learned potential PET-MAD, first guess at the structure, which DFT may not use (76 atoms): 87 s on 4 vCPUs (AMD EPYC).", "r²SCAN+rVV10 single point, 2 runs (76 atoms, 18 k-points, spin-polarised): 20 to 21 s each on 16 vCPUs (AMD EPYC).", "r²SCAN+rVV10 relaxation, 3 runs (76 atoms): from 29 s (12 k-points, 12 steps) to 37 s (75 k-points, 2 steps) on 16 vCPUs (AMD EPYC), summing to 1.7 min.", "r²SCAN+rVV10 single point with band energies, 2 runs (76 atoms, 18 k-points): 21 s (bands at 10 k-points) and 38 s (bands at 45 k-points) on 16 vCPUs (AMD EPYC).", "Together these used 60 vCPU-minutes."]}}